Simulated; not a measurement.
{"formula": "HfS2", "space_group": "P-3m1", "property": "point defect", "of": {"defect": "Nb on Hf's site"}, "method": {"name": "HSE06 supercell at one k-point, with the atoms held where r²SCAN+rVV10 left them after a search in PBEsol, and corrected for its size", "program": "VASP 6.6.1, with our DFT code for the band gap and the permittivities, and pydefect 0.10.1 for the correction", "known_error": "Twenty donors' levels were 0.13 eV from measured ones on average, but the eight deeper than 0.1 eV were 0.3 off and the worst 1.2."}, "notes": ["Charges from +1 to −1 were calculated, in a supercell of 54 atoms whose images lie 10.9 Å apart. There, at one mean-value k-point, away from Γ, VASP relaxed nine defect structures with PBEsol, and then, with r²SCAN+rVV10, the best at each charge that the defect held. A relaxation stops, often at its first step in the second functional, once it is predicted to gain under 4 meV more in the first or 8 meV in the second, and that gain is counted. One that runs out of steps may have up to 50 meV left. The size correction (after Kumagai and Oba) uses a static permittivity of 5 to 36 by axis.", "VASP then ran HSE06 on three of the defect's structures and on the perfect cell, with the atoms held. Those are the states that were stable in r²SCAN or might become so, and the hybrid hasn't tested any other charge. The valence-band top is the perfect cell's highest level, moved by r²SCAN's step from its k-point to the true top, and the gap of 1.9 eV is HSE06's by our DFT code. These values leave out spin–orbit coupling, which hardly changes the ground state's gap.", "Where Nb has a partly filled d or f shell, its levels are less sure, since its structures and spins are r²SCAN's, and a hybrid too can misplace such a shell.", "Each charge's spin was chosen in PBEsol, at a k-point that splits degenerate levels, so a higher one may be the true one. Only the nearest neighbours are listed, so longer bonds may be left out.", "The remaining notes are on the crystal's structure and ground state.", "A crystal with this formula and space group has been made, but this one began from another, predicted structure, and needn't have the same arrangement of atoms.", "The gap in r²SCAN+rVV10 is typically 20 to 30% too narrow, by our tests."], "caution": "The crystal's structure or ground state is in some doubt; see the notes after the results.", "structure": {"cell": {"a": 3.63, "c": 5.88}, "sites": [["Hf", "1a", 0, 0, 0], ["S", "2d", "1/3", "2/3", 0.2446]], "relaxed_in": "r²SCAN+rVV10", "starting_structure": "a guess, made by putting other elements into another crystal's structure, and relaxing or resizing it with learned potentials"}, "values": {"host_band_gap_eV": 1.86, "stable_charges": [1, 0, -1], "transition_levels": [{"charges": "+1/0", "above_valence_band_eV": 0.85, "below_conduction_band_eV": 1.01}, {"charges": "0/-1", "above_valence_band_eV": 1.48, "below_conduction_band_eV": 0.38}]}, "ground_state": {"method": "r²SCAN+rVV10", "program": "our DFT code", "energy_above_hull_meV_per_atom": 0, "magnetic_order": "none"}, "notes_on_the_results": {"notes": ["As the Fermi level rises through the gap, the defect's charge goes from +1 to 0, then −1. (+1/0) lies 0.85 eV above the valence-band top and 1.01 eV below the conduction-band bottom. (0/−1) lies 1.48 eV above the valence-band top and 0.38 eV below the conduction-band bottom.", "Counting from the valence-band top, the study from r²SCAN+rVV10's energies, in the same gap, has (+1/0) at 0.97 eV; (0/−1) at 1.45 eV.", "At a charge of +1, it has 6 S at 2.47 to 2.50 Å, where Hf had 6 S at 2.54 Å. At a charge of 0, with one unpaired electron and 84% of the atoms' spin on one Nb, it has 6 S at 2.49 to 2.54 Å, where Hf had 6 S at 2.54 Å. At a charge of −1, with two unpaired electrons and 81% of the atoms' spin on one Nb, it has 6 S at 2.54 to 2.58 Å, where Hf had 6 S at 2.54 Å.", "The remaining notes are on the crystal's structure and ground state.", "The crystal's relaxation began in space group P-3m1 with 9 atoms in the primitive cell, and ended within 0.03 Å of a smaller cell in that group.", "Only estimates put some other structures of this formula higher, so one may still be lower. They rest on stored DFT results in our DFT code's r²SCAN, shifted by a fit to the scale of our DFT code's r²SCAN+rVV10. Only the shift depends on structures that a learned potential relaxed."]}, "run_times": {"this_property": ["Our DFT code, r²SCAN single point, 2 runs (3 atoms): 4 s (196 k-points) and 5 s (700 k-points) on 4 vCPUs (AMD EPYC).", "Our DFT code, r²SCAN single point with band energies, 3 runs (3 atoms): from 6 s (196 k-points, bands at 119 k-points) to 6 s (320 k-points, bands at 4 k-points) on 4 vCPUs (AMD EPYC), summing to 18 s.", "Our DFT code, HSE06 single point with band energies (3 atoms, 288 k-points, bands at 4 k-points): 49 s on 16 vCPUs (Intel Xeon).", "Our DFT code, r²SCAN DFPT Γ-point phonons, permittivity and Born charges with their ground state (3 atoms, 288 k-points, further k-points of its own for the field's response): 27 s on 4 vCPUs (AMD EPYC).", "pydefect, finite-size charge corrections, 11 runs: 2 to 3 s each on 4 vCPUs, summing to 31 s.", "Its runs, timed or not, include those on the perfect crystal, and the semilocal search for the defect's structures."]}}